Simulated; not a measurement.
{"film": "amorphous La₂O₃", "guest": "Rb", "method": "Plane-wave PAW DFT in our DFT code, at Γ, in fixed periodic cells with one added atom of the guest. Many starts were proposed by a learned potential, and r²SCAN found every structure here, with a cutoff of 330 eV, coarse grids and a held total spin. Energies are single points at those structures, with a free spin and the program's search for lower electronic states, in r²SCAN, r²SCAN+rVV10 and PBEsol at 570 eV, and in HSE06 and DD-PBE0 at 510 eV. (The cutoffs are smooth, and the program's warnings quote their upper ends, 10% higher.) Another method may prefer another site, spin or path than r²SCAN's. DD-PBE0 is PBE0 with 1/ε∞ of exact exchange, here 0.24. A full shell with a wide gap was tested for a magnetic state only in r²SCAN. There is no spin–orbit coupling, and no thermal or zero-point term. A cell's highest filled and lowest empty Kohn–Sham levels are given where they lie at the guest, shifted for its images, which can put them outside the gap.", "cells": "The film is modelled by 6 periodic cells, with no surface, which were chosen from 9 for a low energy and a wide gap. First the learned potential PET-MAD-S 1.6 quenched them from the melt at a median rate of about 400 K/ps, with springs to keep hot anions from pairing. r²SCAN, in an earlier build of our DFT code, then aged each by keeping whichever of over 100 local disturbances lowered it, and r²SCAN+rVV10 relaxed it to zero stress. This record uses 2 of them. Cell 2 is left out, as its film partly crystallised during the searches.", "check_against_measurements": "We found no measured energy of solution or charge level to check these against. Ten ions' bonds in silica, two silicate glasses and As₂Se₃ were a mean of 3.7% from those in X-ray absorption, and mostly too long, which missed our mark of 3%. The measured ions have compensating charges nearby, which these lack, and six are in a glass of another composition.", "known_errors": "Cells scatter by a median 0.14 eV, and in 10 trials another seed's first search moved the stablest energy by a mean of 0.15 eV (each about 6% of a typical one), and at worst by 0.65 eV. In cells four times as large, 9 energies at charge +1 moved by a mean of 0.02 eV (about 1%), 16 at +2 by 0.10 eV (2%), and 10 at higher charges by 0.25 eV (5%), and at worst by 0.53 eV. About a tenth of charged sites have a potential that is centred away from the guest, and can be further off. VASP's r²SCAN, at the same structures, differed from 21 energies of solution by a mean of 0.04 eV (1.5%). A search twice as hard found a site over 0.1 eV lower for 16 of 81 charges, and ended that much higher for 3. Real films have rarer and deeper sites, and other defects, than a few small cells do, and their density may differ.", "film_alone": {"atoms_in_a_cell": {"La": 42, "O": 63}, "density_g_per_cm3": 6.2, "r²SCAN_permittivity_at_Γ_as_a_median_of_three_cells": {"static": 26.45, "optical": 4.24}, "gap_at_Γ_eV": {"r²SCAN": 3.77, "r²SCAN+rVV10": 3.68, "PBEsol": 3.3, "HSE06": 4.79, "DD-PBE0": 5.44}}, "definitions": "An energy of solution is that of moving one atom from its own crystal (bcc Rb, relaxed in each semilocal method on a dense mesh), or from the vacuum, to the lowest site found in a cell. Any electrons go to or from the middle of that method's gap. A real contact sets another Fermi level, and each eV higher adds the charge × 1 eV, so a negative energy needn't mean that the metal dissolves. A charge is the whole cell's, and needn't be the guest's oxidation state. Its images are corrected by Kumagai and Oba's scheme. Charges from 0 to +1 were tried. A learned potential relaxed over 100 starts in a cell, in its voids and its bonds, and at each charge r²SCAN relaxed the lowest few and some others. The guest replaces no atom, so a slow reaction with the film could end lower. A charge has values only if r²SCAN leaves no loose electron, hole or spin in the film in at least half of the cells, though the film's own bonds may take up or give a pair of electrons. A level under 0 or over the gap lies in a band. Two of the film's atoms count as bonded up to 0.33 Å over their covalent radii's sum, unless both are Si, Ge, B or P and they share two or more N, O or C neighbours. A bond is listed as broken or made only if their distance also changes by over 0.5 Å, and a metal's contacts with metals, Si or Ge aren't listed.", "stablest_charge_at_mid-gap": {"r²SCAN": "+1", "r²SCAN+rVV10": "+1", "PBEsol": "+1", "HSE06": "+1", "DD-PBE0": "+1"}, "its_mean_energy_of_solution_eV": {"from_its_crystal": {"r²SCAN": -0.54, "r²SCAN+rVV10": -0.9, "PBEsol": -0.77}, "from_the_free_atom": {"r²SCAN": -1.29, "r²SCAN+rVV10": -1.72, "PBEsol": -1.6, "HSE06": -1.23, "DD-PBE0": -1.25}}, "references'_moments_μB": {"the_free_atom": 1.0}, "methods_agree_on": {"the_sign_from_its_crystal": true, "the_sign_from_the_free_atom": true}, "by_charge": {"+1": {"mean_from_its_crystal_eV": {"r²SCAN": -0.54, "r²SCAN+rVV10": -0.9, "PBEsol": -0.77}, "mean_from_the_free_atom_eV": {"r²SCAN": -1.29, "r²SCAN+rVV10": -1.72, "PBEsol": -1.6, "HSE06": -1.23, "DD-PBE0": -1.25}, "r²SCAN_lowest_sites": {"cell 1": {"from_its_crystal_eV": -0.54, "charge_correction_in_that_eV": 0.11, "film's_bonds_changed": {"broken": {"La–O": 17}, "made": {"La–O": 21}}, "neighbours_Å": "O 2.67, O 2.68, O 2.80, O 3.15, O 3.20, O 3.23, La 3.59", "guest's_Bader_charge_e": 0.81, "cell's_moment_μB": 0, "atoms_within_3.6_Å_of_the_guest_xyz": "O 2.10 -0.69 1.50; O -2.62 0.56 -0.06; O -0.09 1.93 -2.03; O -0.81 0.34 3.03; O 1.11 -2.75 -1.21; O 2.93 0.93 -0.96; La 2.61 -1.13 -2.19"}, "cell 3": {"from_its_crystal_eV": -0.55, "charge_correction_in_that_eV": 0.1, "film's_bonds_changed": "none", "neighbours_Å": "O 2.54, O 2.74, O 2.79, O 2.88, O 3.12, La 3.24, La 3.28", "guest's_Bader_charge_e": 0.79, "cell's_moment_μB": 0, "atoms_within_3.6_Å_of_the_guest_xyz": "O 0.68 -1.62 1.84; O -1.70 2.14 -0.18; O 1.82 2.06 0.47; O -1.85 -1.65 -1.46; O 1.69 -0.88 -2.48; La 2.82 0.85 -1.34; La -2.43 0.68 -2.09; O -0.94 1.79 2.85; O -2.67 -0.74 2.24"}}}}, "charges_with_no_value": {"0": "In r²SCAN an electron lies in the film, away from the guest, in most or all of the cells."}, "run_times": ["the guest's starting places, by geometry alone, 2 runs: 7 to 8 s each on 4 vCPUs (AMD EPYC 9755).", "relaxations with a learned potential, and not DFT, 8 runs (106 atoms): 4 to 9 s each on one shared H100.", "relaxations at each charge, in r²SCAN at the searches' cutoff, in our DFT code, 2 runs (106 atoms): 52 to 53 s each on one H100.", "single points in r²SCAN, then r²SCAN+rVV10, then PBEsol, with the search for lower states, in our DFT code, 4 runs (105 to 106 atoms): 85 to 161 s each on 8 vCPUs (AMD EPYC, AMD EPYC 9755).", "single points in HSE06, then DD-PBE0, with the search for lower states, in our DFT code, 2 runs (105 atoms): 14 to 15 s each on one H200.", "relaxations of the film with the guest taken out, in r²SCAN at the searches' cutoff, in our DFT code, 2 runs (105 atoms): 209 to 455 s each on 4 vCPUs (AMD EPYC 9755).", "single points in r²SCAN, with the search for lower states, in our DFT code (105 atoms): 95 s on 8 vCPUs (AMD EPYC 9755).", "single points in HSE06, then DD-PBE0, with the search for lower states, in our DFT code, 2 runs (106 atoms): 16 to 23 s each on one H100.", "the free atom in r²SCAN, in our DFT code (1 atoms): 24 s on 8 vCPUs (AMD EPYC).", "the free atom in r²SCAN+rVV10, in our DFT code (1 atoms): 31 s on 8 vCPUs (AMD EPYC).", "the free atom in PBEsol, in our DFT code (1 atoms): 10 s on 8 vCPUs (AMD EPYC).", "the free atom in HSE06, in our DFT code (1 atoms): 27 s on 8 vCPUs (AMD EPYC).", "the free atom in DD-PBE0, in our DFT code (1 atoms): 50 s on 8 vCPUs (AMD EPYC).", "the guest's own crystal, relaxed in r²SCAN, in our DFT code (1 atoms): 12 s on 8 vCPUs (AMD EPYC).", "the guest's own crystal, relaxed in r²SCAN+rVV10, in our DFT code (1 atoms): 15 s on 8 vCPUs (AMD EPYC).", "the guest's own crystal, relaxed in PBEsol, in our DFT code (1 atoms): 9 s on 8 vCPUs (AMD EPYC)."]}